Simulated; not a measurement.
{"formula": "CsK2CoO2", "space_group": "I4/mmm", "property": "lattice thermal conductivity", "of": {"temperature_K": 600}, "method": {"name": "the phonons' Boltzmann equation with three-phonon, four-phonon and isotope scattering but none by spins, and wave-like tunnelling between branches, on forces from r²SCAN", "program": "The DFT code, phono3py 4.13 and FourPhonon 1.3, with our own scripts for the force constants", "known_error": "In our tests near 300 K, some in PBEsol, crystals that were too anharmonic for this method or had imaginary modes came out at 0.3 to 4 times the measured value."}, "notes": ["The crystal is taken as perfectly ordered, and any mixing of its elements on one kind of site, as in a solid solution, would usually lower the conductivity, and greatly if their masses differ widely.", "Wavevectors q are in the reciprocal axes of the conventional cell.", "The remaining notes are on the crystal's structure and ground state.", "r²SCAN can choose the wrong magnetic order, or give one to a crystal that really has none."], "caution": "Some of these results are doubtful; see the notes after them.", "values": {"conductivity_W_per_m_K": null}, "structure": {"cell": {"a": 5.261, "c": 9.741}, "sites": [["Cs", "2a", 0, 0, 0], ["K", "4d", 0, 0.5, 0.25], ["Co", "2b", 0, 0, 0.5], ["O", "4e", 0, 0, 0.3212]], "relaxed_in": "r²SCAN", "starting_structure": "a calculated one from the Materials Project"}, "ground_state": {"method": "r²SCAN", "program": "dft", "energy_above_hull_meV_per_atom": 0, "magnetic_order": "antiferromagnetic"}, "notes_on_the_results": {"notes": ["The conductivity isn't settled, since in displacements as large as thermal motion's at 600 K the cubic forces are 36.8% of the harmonic ones, and we trust force constants of the lattice at rest only up to 30%. The fitted force constants give no imaginary phonon.", "Its phonons' widths are on average 21.2% of their frequencies, counting none as over 100%, where we trust this perturbation theory only up to 8%. Without four-phonon scattering, whose calculated rates are unsure once they are so high, the mean width would be 11.4%. The solution itself came to 0.56 W/(m K), as a mean over directions. That and the figures below may be far off, and count as no values. In our tests, crystals that were too anharmonic mostly came out at 0.4 to 0.9 times their measured conductivities, but CuI at 4 times. The force constants were fitted to the forces in 54 randomly displaced supercells, with Born charges found by perturbation theory with PBEsol+U, on the crystal as relaxed in that, with a U of 3.32 eV on Co.", "By direction, the solution came to 0.56 W/(m K) in the plane of a and b, and 0.56 along c.", "The forces are those of the antiferromagnetic state that was calculated, at 0 K. Its spins then have less symmetry than the crystal, so the fit averages the force constants over their domains, and misses the harmonic forces by 1.1%. Heat that the spins carry is left out, and so is their scattering of phonons. That scattering would lower the lattice's part, above all where the spins are disordered. In our test at 300 K, MnF₂, MnO and MnTe, and NiO and Fe₂O₃ with a U, came out at 0.7 to 1.4 times their measured conductivities, but Cr₂O₃ at 3.4 times.", "The heat capacity is 1.79 MJ/(m³ K). In displacements as large as classical thermal motion's, the cubic forces are 37% of the harmonic ones. The strongest bonds set that figure, which says little of a loosely held atom. Over all the modes, most of which carry little heat, the phonons' widths are on average 21.2% of their frequencies, and would be 11.4% without four-phonon scattering. Four-phonon collisions make 37% of the scattering of those that carry the heat.", "Half of the heat is carried by phonons below 37 cm⁻¹, and nine tenths below 150, in a spectrum that reaches 774 and whose widest gap runs from 265 to 630. Half is carried by free paths of over 1.1 nm, in modes that hold 3.2% of the heat capacity. Half is carried by phonons that are faster than 1.6 km/s, and half by those that live longer than 0.97 ps. These medians follow whichever modes still carry the heat, so more scattering can raise them.", "By frequency, in steps of 25 cm⁻¹ from zero, the shares of the heat are 37, 19, 5, 9, 13, 8, 3, 1 and 1%, with 4% above 225. By branch, counted from the lowest at each wavevector, the first 6 carry 18, 23, 15, 4, 6 and 9%, and the other 12 together 25%.", "These are the 8 modes with the largest shares of the heat on this mesh of 2,366 wavevectors, each with its number of equivalent wavevectors, its frequency, speed and lifetime, and their joint share: branch 2 at q = (1/13, 0, 0), ×4, 9 cm⁻¹, 1.8 km/s, 77 ps, 7.6%; branch 1 at q = (1/13, 0, 1/7), ×8, 10 cm⁻¹, 1.6 km/s, 20 ps, 2.8%; branch 3 at q = (1/13, 0, 0), ×4, 19 cm⁻¹, 3.7 km/s, 5.6 ps, 2.4%; branch 3 at q = (1/13, 1/13, 0), ×4, 24 cm⁻¹, 3.1 km/s, 8.9 ps, 2.4%; branch 3 at q = (1/13, 0, 1/7), ×8, 24 cm⁻¹, 3.3 km/s, 3.9 ps, 2.3%; branch 3 at q = (1/13, 1/13, 1/7), ×8, 28 cm⁻¹, 3.0 km/s, 4.2 ps, 1.8%; branch 2 at q = (2/13, 0, 0), ×4, 17 cm⁻¹, 1.6 km/s, 21 ps, 1.1%; branch 1 at q = (1/13, 0, 0), ×4, 4 cm⁻¹, 0.99 km/s, 34 ps, 1.1%. The modes nearest Γ also stand for the longer waves that the mesh misses, so their shares, and those of the lowest frequencies, depend on the mesh. The four-phonon rates are sampled at random, so the lifetime and share of a mode that is scattered mostly that way can be far off.", "It would be 62% higher without four-phonon scattering, the same with one isotope of each element, and the same by relaxation times, which treat every collision as resisting the flow. Tunnelling between modes gives 46% of it, or 0.26 W/(m K), which is left out of the shares of the heat above. Our own correction for the longest sound waves, which phono3py's mesh samples poorly, gives 5% of the conductivity. In grains of 100 nm, whose walls scatter every phonon, it is 0.53 W/(m K), or 95% as much. That includes 0.26 W/(m K) of tunnelling, which was calculated again with the walls' scattering added to the modes' widths. Of the heat in those grains, tunnelling aside, half is carried below 50 cm⁻¹ and nine tenths below 156, and the lowest three branches carry 51%. With tunnelling, the conductivity within such a grain is 0.52 W/(m K) along a, 0.52 along b and 0.55 along c. Tunnelling isn't calculated again for the mean values without four-phonon scattering and with one isotope of each element, but is held at 0.26 W/(m K).", "By the fitted force constants, the lowest optical mode at Γ is 65 cm⁻¹, moving the atoms mostly perpendicular to c, with 56% of its kinetic energy on Cs, 18% on K, 13% on Co and 13% on O; and the lowest mode of the waves that double the cell, at q = (1/2, 1/2, 0), is 13 cm⁻¹, moving the atoms mostly perpendicular to c, with 80% of its kinetic energy on Cs and 18% on K. Under 40 cm⁻¹ the fit can be off by tens of cm⁻¹, and can hide a weak instability. A mode can be low because its atoms are heavy, so these shares needn't show which atom is held most loosely.", "At 600 K its phonons are strongly damped. Heat then also shifts their frequencies, which is left out, and can change the value by a third or more.", "Its harmonic spectrum, by frozen waves, isn't settled, since shifts of the atoms by about 0.003 Å changed the energy or the moments by more than harmonic forces allow. So its stability isn't known, and the same may have spoilt the numbers here.", "The remaining notes are on the crystal's structure and ground state.", "In rougher runs, whose k-points may differ, another magnetic order lies only 0.5 meV per Co above the one that is given, and has a gap in r²SCAN that is about 0.3 eV narrower.", "Without a U, the gap in r²SCAN of a compound with moments on an open d shell can be several times too narrow."]}, "run_times": {"this_property": ["Drawing of randomly displaced supercells: 1 s on 4 vCPUs (AMD EPYC).", "r²SCAN single point, 58 runs (spin-polarised): from 46 s (36 atoms, 2×2×2 k-mesh) to 5.9 min (60 atoms, 9 k-points) on 16 vCPUs (AMD EPYC), summing to 2.5 h.", "PBEsol+U single point, 5 runs (12 atoms, spin-polarised): from 7 s (3×3×3 k-mesh, light settings) to 20 s (144 k-points) on 4 vCPUs (AMD EPYC), summing to 57 s.", "PBEsol+U search for the lowest filling of the orbitals, 2 runs (12 atoms, 8 k-points, spin-polarised, light settings): 6 to 13 s each on 4 vCPUs (AMD EPYC).", "PBEsol+U relaxation (12 atoms, 36 k-points, spin-polarised, 5 steps): 17 s on 4 vCPUs (AMD EPYC).", "PBEsol+U single point with band energies (12 atoms, 144 k-points, bands at 55 k-points, spin-polarised): 11 s on 16 vCPUs (AMD EPYC).", "PBEsol+U single point with band energies (12 atoms, 144 k-points, bands at 23 k-points, spin-polarised): 22 s on 4 vCPUs (AMD EPYC).", "PBEsol+U DFPT permittivity and Born charges with their ground state (12 atoms, 60 k-points, 160-point k-mesh for the field's response in a reduced basis, 400-point k-mesh for the sum of the electric susceptibility, spin-polarised): 3.2 min on 16 vCPUs (AMD EPYC).", "phono3py and FourPhonon, phonon Boltzmann transport with three-phonon scattering and randomly sampled four-phonon processes, after a fit of force constants to given forces (6 atoms, 2,366 three-phonon q-points): 2.8 min on 16 vCPUs (Intel Xeon).", "Together these used 42 vCPU-hours."]}}